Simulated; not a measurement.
{"formula": "V2O5", "space_group": "Cmcm", "property": "spin–orbit splittings at the band edges", "method": {"name": "r²SCAN with spin–orbit coupling", "program": "dft", "known_error": "In our tests on 11 semiconductors with no atom heavier than tellurium, r²SCAN's split-off energies were typically 5% under the measured ones (in Carrier and Wei, arXiv:cond-mat/0403409), while its gaps are usually too narrow, and its spin splittings have had only one test against measurement (Sakano et al., arXiv:1205.3005)."}, "notes": ["The bands, and so the gap, were made self-consistent with spin–orbit coupling, with no atom moved.", "The crystal has an inversion, which with time reversal keeps every level twofold, so no band's spins are split.", "Coordinates of k are in the reciprocal axes of the conventional cell.", "The remaining notes are on the crystal's structure and ground state.", "In our tests on thirteen oxides of pentavalent V, the gap in r²SCAN was from 13% narrower than the measured one to 30% wider, and more often wider."], "caution": "The crystal's structure or ground state is in some doubt; see the notes after the results.", "structure": {"cell": {"a": 3.529, "b": 9.737, "c": 11.371}, "sites": [["V", "8f", 0, 0.2031, 0.1047], ["O", "4c", 0, 0.2706, 0.25], ["O", "8f", 0, 0.0433, 0.1197], ["O", "8f", 0, 0.2506, 0.5682]], "relaxed_in": "r²SCAN+rVV10", "starting_structure": "a calculated one from the Alexandria database"}, "values": {"r²SCAN_gap_without_the_coupling_eV": 2.49, "r²SCAN_gap_with_the_coupling_eV": 2.49, "valence_top_at": "near k = (0.33, 1, 0.33)", "conduction_bottom_at": "zone-boundary point k = (0, 1, 0)", "valence_spin_splitting_meV": 0, "valence_spin_splitting_coefficient_α_eV_Å": 0, "conduction_spin_splitting_meV": 0, "conduction_spin_splitting_coefficient_α_eV_Å": 0}, "measured": ["Measured on V2O5 (Pmmn): band gap 2.3 eV.", "Measured on V2O5 (orthorhombic Pmmn): optical gap 2.11 eV (powder, 300 K, UV-vis diffuse reflectance).", "Measured on V2O5 (layered bulk V2O5, Pmmn): optical gap 2.35 eV (optical measurement from earlier literature)."], "ground_state": {"method": "r²SCAN+rVV10", "program": "dft", "energy_above_hull_meV_per_atom": 58, "magnetic_order": "none"}, "notes_on_the_results": {"notes": ["Without the coupling, neither edge is a threefold level that lies clear of the other bands, so no split-off energy is given.", "The remaining notes are on the crystal's structure and ground state.", "The crystal lies 58 meV per atom above another structure of this formula, one from our own calculations in space group P4/n.", "Another structure of this formula, a measured one (COD 2020756) in space group Pmmn, lies 44 meV per atom below the crystal."]}, "run_times": {"this_property": ["r²SCAN single point, 2 runs (14 atoms): 4 s (48 k-points) and 14 s (192 k-points) on 4 vCPUs (AMD EPYC).", "r²SCAN single point with band energies, 4 runs (14 atoms, 48 k-points): from 6 s (bands at 10 k-points) to 15 s (bands at 77 k-points) on 4 vCPUs (AMD EPYC), summing to 40 s.", "r²SCAN+SOC single point with band energies (14 atoms, 48 k-points, with a search for the band edges over many further k-points): 9 s on 16 vCPUs (AMD EPYC).", "Together these used 6.3 vCPU-minutes."]}}